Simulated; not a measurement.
{"formula": "Zr6PdZn", "space_group": "Pm-3", "property": "plasma frequency and Fermi velocity", "method": {"name": "r²SCAN", "program": "The DFT code and BoltzTraP2 26.3.1", "known_error": "In our tests on 28 metals, its plasma frequencies missed the measured ones by 13% in the median and were mostly too high, most of all in the magnets Fe and FeSn, at 1.7 and 2.6 times the measured."}, "notes": ["BoltzTraP2 interpolated the bands from 195 irreducible k-points. The sums over the Fermi surface are at 300 K, without spin–orbit coupling. The plasma frequency is Drude's, unscreened. All electrons are taken to have one mean free path λ, which isn't calculated. Correlations that make electrons heavier are left out.", "These are the figures of the magnetic order that is given, and can change much with that order."], "caution": "The crystal's structure or ground state is in some doubt; see the notes after the results.", "values": {"plasma_frequency_eV": 3.76, "rms_fermi_velocity_1e5_m_per_s": 2.89, "resistivity_times_mean_free_path_1e-16_ohm_m2": 11.5, "spin_polarisation_of_current_percent": 1}, "structure": {"cell": {"a": 5.48}, "sites": [["Zr", "6f", 0.2487, 0, 0.5], ["Pd", "1a", 0, 0, 0], ["Zn", "1b", 0.5, 0.5, 0.5]], "relaxed_in": "r²SCAN", "starting_structure": "a calculated one from the Alexandria database"}, "ground_state": {"method": "r²SCAN", "program": "dft", "energy_above_hull_meV_per_atom": 66, "magnetic_order": "ferromagnetic", "kind_of_order_is_decided_in_this_method": false}, "notes_on_the_results": {"notes": ["The mean plasma frequency is 2.67 eV for the majority spin and 2.65 eV for the minority spin, which add in squares. In these sums the two spins have 0.66 and 0.67 states per eV and atom, with root-mean-square velocities of 2.91 and 2.87 × 10⁵ m/s. With one relaxation time, the current's spin polarisation is 1%, in favour of the majority spin.", "The remaining notes are on the crystal's structure and ground state.", "Another structure of this formula, one from Alexandria in space group I4/mmm, lies 35 meV per atom below the crystal.", "The magnetic order is undecided, since the lowest states are too close to rank with confidence. DFT often gives a metal weak moments that the real one lacks, so this one's may not be real."]}, "run_times": {"this_property": ["r²SCAN single point with band energies, 5 runs (8 atoms, 9×9×9 k-mesh, spin-polarised): from 9 s (bands at 35 k-points) to 20 s (bands at 320 k-points) on 16 vCPUs (AMD EPYC), summing to 67 s.", "BoltzTraP2, band interpolation and Boltzmann transport, 3 runs (8 atoms, 16 bands): from 4 s (35 irreducible k-points) to 6 s (195 irreducible k-points) on 4 vCPUs (AMD EPYC), summing to 14 s.", "Together these used 19 vCPU-minutes."]}}